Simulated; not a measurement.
{"formula": "Ca15NiIr4O24", "space_group": "C2", "property": "Bader charges", "method": {"name": "r²SCAN+U (U = 2.4 eV on Ni), with Bader's analysis of the density", "program": "our DFT code", "known_error": "In our tests on over 100 crystals, our DFT code's and VASP's mean charges of an element differed by 0.01 e in the median, and by about 0.3 e at most, in perchlorates, where our DFT code's match a calculation with all the electrons."}, "notes": ["Sites are numbered by element in the order of the structure's list, and are given only where an element's atoms differ by 0.05 e or more.", "A Bader charge is not an oxidation state: in a salt it's usually smaller, and in an alloy it also counts how the atoms share the space.", "Our own script averages the atoms' charges, and gives any maximum of the density on a bond between two like atoms of a non-metal or metalloid to those atoms.", "Electrons between the atoms, as in an electride, count as an atom's unless the density has a maximum there.", "The values leave out spin–orbit coupling.", "The remaining notes are on the crystal's structure and ground state.", "The ground state's band edges weren't searched for again with spin–orbit coupling, so its gap with that may be too wide. The ground state's two gaps alone don't show whether spin–orbit coupling has inverted the bands.", "The magnetic orders were compared without spin–orbit coupling, which is strong on Ir, and can change which is lowest.", "r²SCAN+U can choose the wrong magnetic order, or give one to a crystal that really has none."], "caution": "The crystal's structure or ground state is in some doubt; see the notes after the results.", "values": {"mean_charges_e": {"Ca": 1.56, "Ni": 1.23, "Ir": 1.59, "O": -1.29}, "charges_of_unlike_sites_e": {"Ca1": 1.49, "Ca2": 1.58, "Ca3": 1.58, "Ca4": 1.48, "Ca5": 1.59, "Ca6": 1.58, "Ca7": 1.58, "Ca8": 1.59, "Ca9": 1.58, "O1": -1.25, "O2": -1.32, "O3": -1.3, "O4": -1.31, "O5": -1.28, "O6": -1.3, "O7": -1.3, "O8": -1.32, "O9": -1.26, "O10": -1.28, "O11": -1.29, "O12": -1.3}, "mean_basin_volumes_Å3": {"Ca": 11.6, "Ni": 10.6, "Ir": 11.5, "O": 13.4}}, "structure": {"cell": {"a": 9.133, "b": 9.336, "c": 12.966, "beta": 91.13}, "sites": [["Ca", "2a", 0, 0, 0], ["Ca", "2a", 0, 0.3634, 0], ["Ca", "2b", 0, 0.3566, 0.5], ["Ca", "4c", 0.0026, 0.4993, 0.25], ["Ca", "4c", 0.0015, 0.1371, 0.255], ["Ca", "4c", 0.1766, 0.8239, 0.3227], ["Ca", "4c", 0.1801, 0.6824, 0.0703], ["Ca", "4c", 0.1821, 0.6831, 0.567], ["Ca", "4c", 0.1815, 0.8175, 0.8189], ["Ni", "2b", 0, 1.0046, 0.5], ["Ir", "4c", 0.2485, 0.0011, 0.6232], ["Ir", "4c", 0.2501, 0.5006, 0.874], ["O", "4c", 0.0606, 0.8944, 0.638], ["O", "4c", 0.0623, 0.8892, 0.1568], ["O", "4c", 0.0665, 0.6134, 0.4018], ["O", "4c", 0.064, 0.6129, 0.9026], ["O", "4c", 0.1216, 0.1695, 0.5812], ["O", "4c", 0.1316, 0.3249, 0.8364], ["O", "4c", 0.1311, 0.1761, 0.0879], ["O", "4c", 0.1313, 0.3238, 0.3382], ["O", "4c", 0.2331, 0.9428, 0.4756], ["O", "4c", 0.24, 0.5659, 0.7271], ["O", "4c", 0.2418, 0.9355, 0.9781], ["O", "4c", 0.2459, 0.5611, 0.2276]], "relaxed_in": "r²SCAN+U (U = 2.4 eV on Ni)", "starting_structure": "a calculated one from the Materials Project"}, "ground_state": {"method": "r²SCAN+U", "program": "our DFT code", "energy_above_hull_meV_per_atom": 42, "magnetic_order": "ferrimagnetic", "kind_of_order_is_decided_in_this_method": false}, "notes_on_the_results": {"notes": ["The remaining notes are on the crystal's structure and ground state.", "The magnetic order is undecided, since the lowest states are too close to rank with confidence.", "The crystal comes out as a metal with its U, which suits insulators: a U favours moments, and an order of charges or orbitals that would open a gap can be missed."]}, "run_times": {"this_property": ["Our DFT code, r²SCAN+U single point with Bader charges (44 atoms, 196 k-points, spin-polarised): 5.8 min on 16 vCPUs (AMD EPYC)."]}}